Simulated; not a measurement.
{"film": "amorphous Ga–Zn oxide (Ga:Zn = 5:1)", "defect": "one H in an oxygen vacancy", "method": "Plane-wave PAW DFT in VASP 6.6.1, with the potentials In_d, Ga_d_GW, Zn, O and H, at 450 eV, in a periodic amorphous cell of about 72 metal atoms, made self-consistent at the one k-point (¼, ¼, ¼). Each run begins with a rough one in PBEsol, which in a charged cell gives a BRMIX warning, as it starts from neutral atoms. Every run is a single point at a structure that r²SCAN relaxed in our DFT code, in a cell that a learned potential had quenched. A defect's structure is a minimum from a search about one site. It needn't be the lowest there, nor its charge the stable one. The cell has one defect for about 100 O, and a uniform background cancels any charge. Its O are matched to the perfect film's by the least movement, which also names any vacant site, and a distance from the defect is from the nearest of that site and its H. r²SCAN and LAK are meta-GGAs, and HSE06 is a screened hybrid. A shift is a core electron's binding energy, as XPS sees it, less its element's mean in the perfect cell. An initial-state shift has no hole, and is that of the depth of r²SCAN's 1s level, for the metals too. A shift with the hole comes from the cost in total energy of taking an electron from one atom's O 1s, In 3d, Ga 2p or Zn 2p shell and out of the cell, while the valence electrons relax, without spin, and the atoms and the other core electrons are held. That cost less the 1s level's depth is set against its mean over eight O, or two atoms of that metal, drawn at random from the perfect cell, and the difference is added to the initial-state shift. A defect's cell is aligned with the perfect one on the levels of the half of the atoms that lie furthest from the defect. The atoms described are any hydroxyl's O, the nearest metal to any H on metal and, where electrons are trapped, the nearby metal or pair of metals whose spheres gain most s electrons in r²SCAN. Beside an H, those must also match the metals that hold the electrons in our DFT code. If that leaves no O or no metal, the most changed one is added, which is that within 4 Å whose 1s level the defect moves most, up or down. In, Ga and Zn count as bonded to O within 2.65, 2.35 and 2.5 Å, and to H within 2.45, 2.2 and 2.25, and H to O within 1.3.", "film's_making": "The film is modelled by 8 cubic, periodic and stoichiometric cells of 174 atoms, with no surface and no hydrogen of their own. A learned potential cooled each from a melt, at 10 K/ps from 1,900 to 700 K, at no pressure. r²SCAN relaxed the cells to zero pressure, though a cube keeps a shear stress of about 1 GPa, and aged them: it put a vacancy (neutral, and +2) or a proton at each O, or a hydride beside each metal atom, relaxed, undid that and relaxed again, and kept any form that was over 0.04 eV lower with no O–O or metal–metal bond. A wider search can still find lower ones. A sputtered or ALD film isn't made so, and its structure may differ.", "known_errors": "An initial-state shift can have the wrong sign beside a defect: in our first 450 or so defects, r²SCAN's hole added 0.4 to 1.0 eV at a hydroxyl, and took 0.3 to 1.0 eV from a metal with trapped electrons, 0.2 ± 0.1 from a hydride's metal and 0.1 ± 0.2 from an O beside a vacancy. Beside a charged defect that was alone, with no free carriers, the shifts would be roughly 0.2 eV higher for each positive charge and lower for each negative one, which can be 100% of them, and that isn't added. The few drawn atoms leave the zero of the shifts with a hole unsure by about 0.04 eV, or 8% of a shift of 0.5 eV. In five defects' cells, a cutoff of 600 eV or four k-points moved r²SCAN's shifts by at most 0.01 eV, or 2% of their mean size. Between gases, such shifts were within about 5% of those of PySCF with all electrons, though each metal had only two or three gases. No larger cell was tried, and no second code has repeated a film.", "lab_check": "Against hydroxyls' measured O 1s shifts in eight crystalline hydroxides and oxyhydroxides, r²SCAN's were 14% (0.16 eV) off on average, mostly too small, which passes our bar of 25%. LAK's and HSE06's were 12% off. In amorphous InGaZnO₄, ZnGa₂O₄ and ZnAl₂O₄, seven separations of O 1s from a metal's line, less the same in that metal's own oxide, were 92% (0.23 eV) off in r²SCAN, which misses that bar, though the sources themselves scatter by 0.1 to 0.3 eV. The shifts of metal–metal bonds in GaSe and InSe had the right sign and were 33% too small, but are too few for a test. No shift at a vacancy or a hydride was checked.", "series": "XPS shifts: single H atoms in oxygen vacancies in amorphous Ga–Zn oxide (Ga:Zn = 5:1)", "cell": {"name": "cell 2, site 161", "atoms_with_no_defect": "Ga60 Zn12 O102", "side_Å": 12.89, "film's_density_g/cm³": 5.2}, "charge": "+1", "hydrogen_is": "H on metal", "metals_about_the_vacant_site_in_the_perfect_film": "Ga3", "atoms_within_4_Å_of_the_defect_or_described_below,_by_their_numbers_in_this_cell,_xyz_in_Å": "the vacant site: 0.05 -0.14 0.43; H 173: 0.00 0.00 0.00; Ga 54: 1.39 -0.45 -0.68; Ga 16: -1.55 -0.64 -1.06; Ga 55: -0.20 -0.50 2.78; O 99: -0.20 -1.46 -1.95; O 129: -2.29 -1.09 0.58; O 153: -0.68 1.25 2.48; O 165: 2.50 0.74 0.32; O 149: 0.48 -2.18 2.12; O 73: -2.20 1.07 -1.59; O 97: 2.03 -2.17 -0.27; O 91: 0.94 2.64 -1.00; O 96: 1.97 0.16 -2.36; Ga 34: 0.81 -3.39 0.56; Ga 30: 2.21 2.58 0.49; O 114: 1.28 0.25 3.65; Ga 1: -1.89 -2.75 1.74; Ga 26: 1.34 1.85 -2.68; O 148: -1.01 -3.51 0.18; O 164: -1.81 -1.42 3.17; Ga 49: -3.70 0.00 1.26; Ga 33: 0.75 2.10 3.54; O 142: -3.36 1.73 0.95; Ga 37: -2.92 2.54 -0.64", "about_this_form": ["The perfect film here is a lower form of the cell, to which the search for this defect led, though the drawn atoms are the first form's."], "atoms": [{"line": "O 1s of atom 149", "is": "the most changed O within 4 Å", "neighbours_(and_how_many_O_each_metal_has)": "Ga at 1.93 Å (5 O), Ga at 1.93 Å (4 O), Ga at 2.00 Å (5 O)", "from_the_defect_Å": 2.69, "in_the_perfect_film": "Ga at 1.87 Å (5 O), Ga at 1.94 Å (5 O), Ga at 2.01 Å (5 O)", "moved_from_there_Å": 0.24, "initial-state_shift_in_r²SCAN_eV": 0.46, "of_which_the_change_from_the_perfect_film_eV": 0.56, "shift_with_the_hole_eV": {"r²SCAN": 0.25, "LAK": 0.28, "HSE06": 0.27}}, {"line": "Ga 2p of atom 54", "is": "the nearest metal to an H on metal", "neighbours": "O at 1.88, 1.88, 1.90 and 2.28 Å; H at 1.61 Å; nearest metal Ga at 2.97 Å", "from_the_defect_Å": 1.61, "in_the_perfect_film": "O at 1.85, 1.86, 1.87 and 1.87 Å; nearest metal Ga at 2.92 Å", "moved_from_there_Å": 0.22, "initial-state_shift_in_r²SCAN_eV": 0.46, "of_which_the_change_from_the_perfect_film_eV": 0.21, "shift_with_the_hole_eV": {"r²SCAN": 0.29, "LAK": 0.32, "HSE06": 0.29}}], "other_atoms_within_4_Å": {"columns": "the atom (and its neighbours), its distance from the defect in Å, its initial-state shift in r²SCAN, and the change in that from the perfect film, in eV", "rows": ["Ga 16 (4 O and 1 H, was 4 O) 1.98 0.56 0.47", "Ga 55 (4 O, was 5 O) 2.39 0.45 0.60", "O 99 (Ga3, was Ga2) 2.45 -0.01 0.28", "O 129 (Ga3Zn) 2.53 0.53 0.24", "O 153 (Ga2Zn) 2.58 -0.44 0.54", "O 165 (Ga3) 2.60 0.07 0.10", "O 73 (Ga3) 2.92 0.54 -0.07", "O 97 (Ga3Zn) 2.92 0.80 0.03", "O 91 (Ga3) 2.98 0.68 0.01", "O 96 (Ga3) 3.08 0.58 0.00", "Ga 34 (5 O) 3.34 0.35 0.18", "Ga 30 (4 O) 3.43 0.17 0.04", "O 114 (Ga3) 3.46 -0.08 0.36", "Ga 1 (5 O) 3.51 0.28 0.17", "Ga 26 (4 O) 3.52 0.39 0.07", "O 148 (Ga3) 3.54 0.40 0.04", "O 164 (Ga3) 3.55 0.10 0.25", "Ga 49 (4 O) 3.85 0.45 0.08", "Ga 33 (5 O) 3.89 0.01 0.25", "O 142 (Ga2Zn) 3.90 0.14 -0.02", "Ga 37 (4 O) 3.92 0.26 -0.03"]}, "initial-state_shifts_in_r²SCAN_of_the_cell's_101_O": {"mean_change_from_the_perfect_film_of_the_13_within_4_Å_eV": 0.18, "greatest_eV": {"here": 0.86, "at_the_same_sites_in_the_perfect_film": 0.81}, "number_over_+0.8_eV": {"here": 1, "at_the_same_sites_in_the_perfect_film": 1}}, "rough_addition_to_the_shifts_beside_the_defect_if_it_were_alone,_with_no_background_or_free_carriers,_as_a_point_charge_in_the_film's_calculated_static_permittivity_eV": 0.24, "mean_seconds_for_one_hole_on_16_vCPUs,_with_the_last_two_starting_from_r²SCAN's_orbitals": {"the start in PBEsol": 1272, "r²SCAN": 830, "LAK": 778, "HSE06": 3186}, "run_times": ["r²SCAN ground state, with core levels and field gradients, in VASP, 2 runs (174 atoms): 494 to 643 s each on 16 vCPUs (AMD EPYC, Intel Xeon).", "single points with a core hole in r²SCAN, then LAK, then HSE06, in VASP, 2 runs (174 atoms): 6,067 s each on 16 vCPUs (Intel Xeon).", "LAK ground state, with core levels and field gradients, in VASP (174 atoms): 745 s on 16 vCPUs (AMD EPYC).", "HSE06 ground state, with core levels and field gradients, in VASP (174 atoms): 4,585 s on 16 vCPUs (AMD EPYC)."]}